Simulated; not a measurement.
{"formula": "CeNi2Al3", "space_group": "P6/mmm", "property": "relaxed structure and ground state", "method": {"name": "AM05", "program": "VASP 6.6.1", "in_general": "The crystal is relaxed with density functional theory in VASP, a plane-wave PAW code, using AM05, a GGA functional, with spin. DFT starts from a learned potential's guess (PET-MAD or PET-OMat) where that lies near the starting structure, and from the starting structure too where the guess goes far. A few collinear magnetic orders are tried wherever a moment survives, and the relaxation keeps the starting symmetry unless such an order lowers it. All this is at 0 K, for perfectly ordered crystals, without zero-point energy, spin–orbit coupling, a Hubbard U or long-range dispersion forces. VASP gives the energies, forces and stresses, and our own optimiser moves the atoms and the cell, with the stress corrected for the finite cutoff."}, "notes": ["Ce's 4f electrons are in the valence. Functionals often place such levels poorly, and we haven't tested AM05 on them."], "values": {"volume_Å3_per_atom": 15.82, "density_g_per_cm3": 5.92, "formation_energy_eV_per_atom": -0.574, "band_gap_eV": 0.0, "magnetic_order": "none"}, "structure": {"cell": {"a": 5.232, "c": 4.003}, "sites": [["Ce", "1a", 0, 0, 0], ["Ni", "2c", "1/3", "2/3", 0], ["Al", "3g", 0.5, 0, 0.5]], "relaxed_in": "AM05", "starting_structure": "a calculated one from the Materials Project", "before_relaxation": {"space_group": "P6/mmm", "cell": {"a": 5.25, "c": 4.016}, "sites": [["Ce", "1a", 0, 0, 0], ["Ni", "2c", "1/3", "2/3", 0], ["Al", "3g", 0.5, 0, 0.5]]}}, "notes_on_the_results": {"notes": ["Relaxed CeNi₂Al₃: space group P6/mmm, 6 atoms in the primitive cell, 15.82 Å³ per atom, 5.92 g/cm³", "Neighbours: Ce has 6 Ni at 3.02 Å and 12 Al at 3.29 Å. Ni has 6 Al at 2.51 Å, 3 Ni at 3.02 Å and 3 Ce at 3.02 Å. Al has 4 Ni at 2.51 Å, 4 Al at 2.62 Å and 4 Ce at 3.29 Å [icosahedron].", "Formation energy: −0.574 eV per atom, from fcc Ce (space group Fm-3m), ferromagnetic fcc Ni (space group Fm-3m) and fcc Al (space group Fm-3m).", "Magnetism: no moments. No lower state came from starting with parallel or opposed spins.", "Band gap (AM05): none, so it is a metal. The density of states at the Fermi level, averaged over about 0.1 eV, is 0.84 per eV per atom."]}, "run_times": {"this_calculation": ["VASP, AM05 single point, 9 runs: from 90 s (6 atoms, 640 k-points) to 4.5 min (12 atoms, 144 k-points, spin-polarised, light settings) on 16 vCPUs, summing to 23 min.", "The learned potential PET-OMat, finite-difference Hessian to precondition DFT's relaxation (6 atoms): 12 s on 4 vCPUs (Intel Xeon).", "VASP, AM05 relaxation (6 atoms, 288 k-points, 3 steps): 8.7 min on 16 vCPUs (AMD EPYC).", "VASP, AM05 single point with band energies (6 atoms, 640 k-points, bands at 116 k-points): 70 s on 16 vCPUs (Intel Xeon).", "Together these used 8.8 vCPU-hours."]}}